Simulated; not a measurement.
{"material": "amorphous Zn₅₃Sn₄₇ oxide", "family": "amorphous oxide semiconductors", "design": {"base": "Sn", "second": "Zn", "second_percent": 53, "third": null, "third_percent": 0, "fourth": null, "fourth_percent": 0}, "nominal_atomic_percent": {"O": 59.51, "Sn": 19.03, "Zn": 21.46}, "method": "One cell of this glass, which learned potentials quenched from the melt and DFT then relaxed. One cell's values scatter about the glass's. Springs kept the hot anions from pairing. So fast a quench leaves more disorder than a real glass has, and the composition may really crystallise or unmix. VASP then calculated the cells in r²SCAN+rVV10 at one k-point, without spin. A cell counts as relaxed if no force is over 0.15 eV/Å. A learned potential proposes how the ions follow a strain or a field, and directions in which it slides are pinned. That can leave one cell's modulus a fifth too high. The moduli are Voigt's averages, an upper bound. Neighbours are counted within 1.32 times the cation's usual distance to its three nearest anions, and their means are over the cations. The mean bond length averages each kind of bond's median. The formation energy is from the elements' crystals and molecules, whose runs had their own cutoff and k-meshes, with no correction. The electrons' responses are plain r²SCAN's. ε∞ is from our DFT code, by perturbation theory on a 3×3×3 mesh, with the cells as VASP had relaxed them. The ions' part of κ is VASP's, with Born charges from a finite field at one k-point. The spectrum is VASP's, of independent electrons on a 3×3×3 mesh, with the empty bands raised by HSE06's shift. Tauc's line is fitted where α is 30,000 to 200,000 per cm, and no gap is given where it ends well below the cells' lowest transitions. The index is at 633 nm, from our DFT code's ε∞, with that spectrum's dispersion.", "check_against_measurements": {"summary": "Against measurements on dense films and bulk glasses of oxides and oxynitrides, this method's mean error, and its root-mean-square error in a change, were: density 1% low and 5% (45 cases); Young's modulus 18% low and 21% (29 cases); index 1% high and 3% (34 cases); dielectric constant κ 3% low and 37% (76 cases); Tauc gap 13% low and 23% (31 cases, and 1 with no value). Over amorphous materials of all sorts, they were 1% high and 2% for 50 bond lengths, and 1% high and 13% for 53 coordination numbers. No formation energy or thermal conductivity was compared. Those cases had ε∞ from VASP's finite field at one k-point, so the index and κ with our DFT code's ε∞ haven't been compared with measurements.", "properties": {"density": {"bar": "met", "least_change_taken_as_resolved": "12%"}, "Young's modulus": {"bar": "missed, with an error in a change of 21% (23% among films), against a bar of 11% and 64% for predicting no change", "least_change_taken_as_resolved": "26%"}, "refractive index": {"bar": "missed, with an error in a change of 4.1% among films, against a bar of 3.5% and 19% for predicting no change", "least_change_taken_as_resolved": "7%"}, "dielectric constant κ": {"bar": "missed, with an error in a change of 37% (45% among films), against a bar of 15% and 90% for predicting no change", "least_change_taken_as_resolved": "57%"}, "mean bond length": {"bar": "missed, with an error in a change of 2.7% among films, against a bar of 2% and 22% for predicting no change", "least_change_taken_as_resolved": "4%"}, "mean coordination number": {"bar": "missed, with an error in a change of 13% (15% among films), against a bar of 10% and 69% for predicting no change", "least_change_taken_as_resolved": "17%"}}}, "atoms_in_the_cell": {"O": 59, "Sn": 19, "Zn": 21}, "density_g_per_cm3": 6.302, "youngs_modulus_gpa": 122.107, "mean_coordination": 5.3, "mean_bond_length_angstrom": 2.041, "formation_energy_ev_per_atom": -1.705, "static_dielectric_constant": 14.918, "refractive_index": 2.122, "bulk_modulus_gpa": 120.289, "shear_modulus_gpa": 45.877, "electronic_dielectric_constant": 4.278, "hse06_gap_between_levels_at_gamma_ev": 2.264, "failures": [], "structure_from_the_learned_potential": {"cubic_cell_side_angstrom": 10.644, "positions_angstrom": {"O": [[3.254, 9.896, 7.89], [6.011, 3.139, 2.36], [4.858, 7.636, 3.732], [0.843, 1.2, 5.708], [8.227, 4.187, 4.599], [2.543, 8.668, 5.632], [1.555, 9.083, 0.614], [8.948, 3.315, 1.579], [10.357, 5.953, 9.207], [2.772, 8.938, 2.931], [2.541, 4.902, 8.724], [6.057, 10.489, 7.778], [8.151, 8.593, 1.876], [3.734, 2.275, 8.267], [2.971, 5.592, 2.937], [10.145, 0.341, 1.285], [6.443, 2.446, 9.956], [5.285, 4.773, 8.642], [7.181, 0.425, 1.407], [2.413, 3.794, 5.979], [7.715, 5.732, 7.786], [7.097, 8.313, 10.054], [8.938, 3.387, 9.372], [9.217, 1.502, 3.883], [1.402, 1.078, 2.972], [1.647, 8.215, 8.843], [0.732, 3.57, 3.415], [10.639, 6.077, 1.243], [9.725, 8.439, 10.098], [5.169, 5.815, 1.045], [4.003, 6.137, 6.442], [3.693, 3.793, 0.167], [1.355, 6.572, 6.682], [5.259, 8.704, 6.014], [8.452, 8.517, 7.592], [5.162, 10.617, 3.213], [3.594, 3.036, 3.588], [2.519, 1.291, 0.012], [5.139, 8.328, 1.182], [9.999, 4.324, 6.312], [4.36, 7.464, 8.906], [7.539, 7.123, 5.318], [8.074, 9.624, 4.69], [0.761, 0.235, 8.639], [8.712, 0.35, 9.356], [2.614, 6.538, 0.478], [10.455, 9.135, 3.695], [9.019, 1.071, 6.678], [0.791, 3.509, 0.623], [3.581, 0.731, 5.329], [10.063, 6.588, 4.469], [7.872, 5.725, 10.487], [0.061, 9.338, 6.389], [6.623, 1.451, 4.876], [4.497, 10.425, 10.241], [7.578, 6.296, 2.724], [5.478, 4.911, 4.678], [0.754, 3.05, 8.367], [7.022, 2.839, 7.289]], "Sn": [[6.785, 7.14, 1.104], [9.926, 10.625, 5.078], [8.1, 2.499, 5.615], [8.644, 9.981, 0.441], [4.079, 5.698, 9.933], [5.592, 6.771, 5.371], [2.994, 7.707, 7.377], [9.695, 4.604, 0.133], [2.339, 10.149, 9.731], [0.815, 7.348, 10.448], [8.477, 7.145, 8.986], [0.978, 4.758, 7.327], [4.028, 9.473, 4.472], [7.129, 4.093, 8.84], [2.163, 2.99, 9.744], [10.442, 2.079, 2.238], [2.112, 2.156, 4.564], [3.669, 7.324, 2.116], [8.691, 7.838, 3.699]], "Zn": [[5.139, 1.942, 3.827], [7.208, 1.174, 8.471], [4.637, 1.75, 9.972], [7.255, 2.387, 1.087], [3.979, 4.037, 7.35], [10.151, 4.662, 4.322], [7.229, 0.241, 3.424], [1.695, 10.469, 6.806], [5.237, 10.247, 1.351], [5.467, 9.108, 9.12], [9.946, 9.609, 8.217], [3.5, 4.869, 4.692], [7.095, 9.346, 6.465], [0.74, 7.847, 5.247], [8.589, 5.689, 6.062], [4.416, 0.729, 7.161], [1.101, 9.871, 2.337], [1.43, 4.911, 2.011], [9.997, 1.719, 8.465], [4.318, 4.037, 1.98], [6.853, 4.591, 3.307]]}}, "structure_relaxed_by_dft": {"cubic_cell_side_angstrom": 10.641, "positions_angstrom": {"O": [[3.25, 9.893, 7.885], [6.014, 3.124, 2.363], [4.877, 7.632, 3.731], [0.835, 1.213, 5.704], [8.229, 4.187, 4.597], [2.547, 8.655, 5.616], [1.548, 9.081, 0.617], [8.937, 3.321, 1.581], [10.357, 5.943, 9.194], [2.785, 8.95, 2.926], [2.528, 4.909, 8.728], [6.061, 10.483, 7.775], [8.159, 8.576, 1.858], [3.734, 2.279, 8.263], [2.954, 5.617, 2.954], [10.149, 0.357, 1.281], [6.435, 2.441, 9.955], [5.279, 4.778, 8.654], [7.179, 0.415, 1.407], [2.403, 3.797, 5.977], [7.695, 5.731, 7.785], [7.075, 8.272, 10.028], [8.932, 3.379, 9.363], [9.211, 1.503, 3.877], [1.407, 1.083, 2.977], [1.64, 8.206, 8.841], [0.736, 3.576, 3.413], [10.634, 6.071, 1.238], [9.718, 8.429, 10.1], [5.166, 5.807, 1.046], [3.997, 6.131, 6.445], [3.665, 3.812, 0.181], [1.347, 6.574, 6.681], [5.26, 8.702, 6.02], [8.476, 8.495, 7.571], [5.163, 10.623, 3.222], [3.593, 3.046, 3.583], [2.542, 1.291, 0.013], [5.15, 8.323, 1.191], [9.989, 4.325, 6.316], [4.338, 7.457, 8.902], [7.538, 7.124, 5.308], [8.074, 9.624, 4.685], [0.767, 0.245, 8.654], [8.711, 0.331, 9.352], [2.607, 6.549, 0.486], [10.45, 9.137, 3.685], [9.011, 1.072, 6.681], [0.782, 3.494, 0.619], [3.575, 0.738, 5.33], [10.064, 6.585, 4.448], [7.873, 5.708, 10.487], [0.078, 9.353, 6.384], [6.617, 1.449, 4.891], [4.492, 10.395, 10.238], [7.574, 6.293, 2.72], [5.481, 4.901, 4.69], [0.753, 3.045, 8.366], [7.008, 2.846, 7.288]], "Sn": [[6.783, 7.124, 1.094], [9.924, 10.627, 5.07], [8.093, 2.508, 5.62], [8.655, 9.982, 0.449], [4.063, 5.699, 9.935], [5.592, 6.766, 5.378], [2.983, 7.706, 7.368], [9.691, 4.595, 0.129], [2.346, 10.141, 9.734], [0.813, 7.346, 10.446], [8.474, 7.137, 8.981], [0.97, 4.761, 7.333], [4.035, 9.472, 4.476], [7.116, 4.092, 8.846], [2.164, 2.984, 9.739], [10.444, 2.092, 2.238], [2.112, 2.169, 4.563], [3.671, 7.328, 2.121], [8.686, 7.837, 3.692]], "Zn": [[5.134, 1.946, 3.837], [7.216, 1.17, 8.462], [4.641, 1.719, 9.964], [7.254, 2.38, 1.086], [3.983, 4.048, 7.342], [10.145, 4.66, 4.319], [7.231, 0.256, 3.424], [1.698, 10.498, 6.81], [5.238, 10.245, 1.356], [5.464, 9.093, 9.103], [9.961, 9.601, 8.214], [3.492, 4.882, 4.689], [7.105, 9.346, 6.465], [0.739, 7.84, 5.237], [8.586, 5.695, 6.068], [4.424, 0.733, 7.153], [1.104, 9.876, 2.337], [1.441, 4.913, 2.005], [9.99, 1.717, 8.46], [4.326, 4.022, 1.977], [6.852, 4.585, 3.303]]}}, "run_times": ["r²SCAN response to a field in our DFT code, 4 runs (99 to 101 atoms): 26 to 36 s each on one H100."]}